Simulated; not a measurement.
{"formula": "Ti6NiC4", "space_group": "Cmcm", "property": "relaxed structure and formation energy", "method": {"name": "r²SCAN", "program": "dft", "known_error": "On alloys and other crystals with few anions or none in our tests, it missed measured formation enthalpies by 0.05 eV per atom and volumes by 1.5% on average. Its competing phases and elements may have used any of our builds. Put on one zero, their energies agreed within 0.13 meV per atom in nine of ten, but about one magnetic run in fifty ended in another state."}, "notes": ["A learned potential took the relaxation's first steps, and DFT finished it. No distortion of lower symmetry was looked for, except any that an order of spins or orbitals brings, so the crystal may be unstable against one.", "The hull is built from a list of measured and predicted phases of these elements, in the same method. Most of those were relaxed by a learned potential and then loosely by DFT, which in a few left the potential's cell as it was.", "In our tests the cohesive energies of 22 transition metals missed by 0.4 eV per atom on average, and a compound carries its elements' errors in proportion.", "The states at the Fermi level are averaged over about 0.1 eV.", "A label such as Ti1 counts that element's sites, in the structure's order.", "Our list of phases has no other structure of this formula, so none was compared."], "structure": {"cell": {"a": 3.078, "b": 10.214, "c": 16.184}, "sites": [["Ti", "4a", 0, 0, 0], ["Ti", "4c", 0, 0.1625, 0.25], ["Ti", "8f", 0, 0.2753, 0.5782], ["Ti", "8f", 0, 0.4601, 0.1522], ["Ni", "4c", 0, 0.8394, 0.25], ["C", "8f", 0, 0.0909, 0.1233], ["C", "8f", 0, 0.3615, 0.0404]], "relaxed_in": "r²SCAN", "before_relaxation": {"source": "a calculated one from the Alexandria database", "space_group": "Cmcm", "cell": {"a": 3.083, "b": 10.256, "c": 16.248}, "sites": [["Ti", "4a", 0, 0, 0], ["Ti", "4c", 0, 0.161, 0.25], ["Ti", "8f", 0, 0.2747, 0.578], ["Ti", "8f", 0, 0.4609, 0.1515], ["Ni", "4c", 0, 0.8397, 0.25], ["C", "8f", 0, 0.0916, 0.1233], ["C", "8f", 0, 0.3616, 0.0403]]}}, "values": {"formation_energy_eV_per_atom": -0.85, "energy_above_hull_meV_per_atom": 18, "cohesive_energy_eV_per_atom": 6.6, "band_gap_eV": 0.0, "states_at_fermi_level_per_eV_per_atom": 0.31, "unenhanced_sommerfeld_coefficient_mJ_per_K2_per_mol_of_atoms": 0.73, "density_g_per_cm3": 5.14, "volume_Å3_per_atom": 11.56, "magnetic_order": "none", "dimensions_of_bonding": 3, "is_polar": false, "nearest_neighbours_Å": {"Ti–C": 2.07, "Ti–Ni": 2.37}, "neighbours": {"Ti1": "6 C (4 at 2.19 and 2 at 2.20 Å) and 12 Ti (4 at 2.93, 4 at 3.04 and 4 at 3.08 Å) [TiC₆ octahedron]", "Ti2": "2 C at 2.18 Å, 2 Ni at 2.37 Å and 10 Ti (4 at 3.02, 2 at 3.08 and 4 at 3.24 Å)", "Ti3": "5 C (1 at 2.11, 2 at 2.17 and 2 at 2.18 Å), 12 Ti at 2.96 to 3.24 Å and 1 Ni at 3.02 Å", "Ti4": "3 C (1 at 2.07 and 2 at 2.09 Å), 2 Ni at 2.53 Å and 10 Ti at 2.93 to 3.16 Å", "Ni": "8 Ti (2 at 2.37, 4 at 2.53 and 2 at 3.02 Å)", "C1 and C2": "6 Ti at 2.07 to 2.20 Å"}, "shortest_distances_of_other_pairs_Å": {"Ni–Ni": 3.08}, "lowest_mixture_of_other_formulas": [{"formula": "Ti3C2", "space_group": "Fddd", "share_of_atoms": 0.657, "formation_energy_eV_per_atom": -0.903, "structure_is_from": "Alexandria"}, {"formula": "Ti6C5", "space_group": "C2/m", "share_of_atoms": 0.222, "formation_energy_eV_per_atom": -0.984, "structure_is_from": "Alexandria"}, {"formula": "TiNi3", "space_group": "P6_3/mmc", "share_of_atoms": 0.121, "formation_energy_eV_per_atom": -0.465, "structure_is_from": "the Materials Project"}], "energy_above_that_mixture_meV_per_atom": 18}, "notes_on_the_results": {"notes": ["Through its 2 to 6 C, each Ti shares edges with 0 to 12 Ti, and corners with 6 to 10 Ti (Ti–C–Ti 90 to 179°). That count leaves out Ni.", "The formation energy is relative to ω-Ti (lower in r²SCAN than its usual form), ferromagnetic fcc Ni and graphite.", "The relaxed crystal is itself among the listed phases, one from Alexandria.", "No lower state came from starting with parallel or opposed spins."]}, "run_times": {"relaxation_and_ground_state": ["The learned potential PET-OMat, first guess at the structure, which DFT may not use (22 atoms): 10 s on 4 vCPUs (AMD EPYC).", "r²SCAN single point, 2 runs (22 atoms): 17 s (160 k-points, light settings) and 28 s (40 k-points, spin-polarised) on 4 vCPUs (AMD EPYC).", "r²SCAN single point, 8 runs: from 14 s (22 atoms, 160 k-points, spin-polarised, light settings) to 48 s (44 atoms, 80 k-points, spin-polarised, light settings) on 16 vCPUs (AMD EPYC), summing to 3.8 min.", "r²SCAN relaxation (22 atoms, 160 k-points, 5 steps): 21 s on 16 vCPUs (AMD EPYC).", "r²SCAN single point with band energies (22 atoms, 216 k-points, bands at 188 k-points): 37 s on 16 vCPUs (AMD EPYC).", "Together these used 80 vCPU-minutes."]}}